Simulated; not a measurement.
{"formula": "ErCu2Ge2", "space_group": "I4/mmm", "property": "optical response and colour of a metal", "method": {"name": "r²SCAN", "program": "our DFT code", "known_error": "In our tests on 21 metals, its reflectance near 633 nm missed the measured one by 4 percentage points in the median, but by 19 to 28 in copper, TiN and AuAl₂, and in an earlier test by 38 in VN."}, "notes": ["The spectrum is that of independent particles, without local fields or spin–orbit coupling. The free electrons' damping isn't calculated, but taken as 0.1 eV. The transitions between bands are smeared by 0.1 eV, and their lifetimes, which would smooth peaks and dips, are left out.", "A reflectance is a flat surface's at normal incidence, and the colour is that of its mirror reflection in daylight. They and ε are means over polarisations. The film is free-standing and has that mean ε, and the sunlight is AM1.5G. The sphere is far smaller than the wavelength, and a value for a range is a mean over photon energy. The dip is the lowest clear local minimum from 390 to 750 nm, and its place is only rough.", "r²SCAN puts the filled d bands of Cu too high, so any transitions from them begin too low, in a true metal by some tenths of an eV. The 4f electrons of Er are held in the core, so every transition from or to them is missing.", "The lowest plasmon is taken as the first energy at which ε₁ rises through zero with an ε₂ under 2, or under 5 if that zero is sharp. The strongest peak of energy loss can lie far higher. Over 8 eV ε₁ often grazes zero, so the plasmon can be many eV wide, and another zero could have counted. Its energy hasn't been tested against measurement.", "The remaining notes are on the crystal's structure and ground state.", "Er is calculated as trivalent, with its 4f electrons held in the core, so their moment and levels are left out. Its PAW file is pslibrary's, regenerated with an added f projector that was set by agreement with VASP."], "values": {"unscreened_plasma_energy_of_free_electrons_eV": 4.74, "least_unscreened_plasma_energy_over_polarisations_eV": 4.34, "polarisation_of_plasmon_and_onset": "across c", "lowest_plasmon_eV": 16.5, "interband_onset_eV": 0.34, "reflectance_percent": {"450 nm": 48, "550 nm": 48, "633 nm": 52, "650 nm": 53}, "permittivity_at_633_nm": {"ε1": -1.9, "ε2": 16}, "dip_in_reflectance": {"wavelength_nm": 510, "reflectance_percent": 44}, "interband_ε2": {"0.5 eV": 24, "0.75 eV": 28, "1 eV": 30, "1.25 eV": 27, "1.5 eV": 27, "2 eV": 15, "3 eV": 13, "5 eV": 10}, "plasmonic_quality_−ε1/ε2_at_633_nm": 0.12, "colour_CIELAB": {"L*": 75, "a*": 4, "b*": 0, "C*": 4}, "sunlight_absorbed_by_an_opaque_piece_percent": 44, "daylight_through_a_10_nm_film_percent": 31, "width_of_hyperbolic_range_eV": 0.0, "absorption_of_a_small_sphere_in_water_um2_per_um3": {"400 to 700 nm": 16, "700 to 1350 nm": 5.4}, "mean_interband_ε2_from_800_to_2500_nm": 28}, "structure": {"cell": {"a": 3.994, "c": 10.266}, "sites": [["Er", "2a", 0, 0, 0], ["Cu", "4d", 0, 0.5, 0.25], ["Ge", "4e", 0, 0, 0.3817]], "relaxed_in": "r²SCAN", "starting_structure": "a calculated one from the Materials Project"}, "ground_state": {"method": "r²SCAN", "program": "our DFT code", "energy_above_hull_meV_per_atom": 0, "magnetic_order_without_4f_moments": "none"}, "notes_on_the_results": {"notes": ["The free electrons' plasma energy is 4.74 eV (4.9 across c and 4.3 along c). The plasmon is given for light polarised across c, where the crystal conducts best. That polarisation's ε₁ first rises through zero at 0.82 eV, but with an ε₂ of 20 that is too damped to count as a plasmon. The lowest zero that is sharp, or has little loss, is the plasmon at 16.50 eV.", "Up to 8 eV, the mean ε₂ of the transitions between bands has a local peak of 31 at 1.0 eV. For light polarised across c, the ε₂ of the transitions between bands first reaches 1 at 0.34 eV. A clear window, in which it stays under 1 just above the plasmon, is looked for only where the plasmon lies under 5 eV.", "At 633 nm, by axis, ε is 0.03 + 13i across c and −5.8 + 21i along c. Depending on the polarisation, it reflects 47% across c and 60% along c, a contrast of 13 points.", "The absorption of a small sphere of it in water has no strong, clear peak between 0.5 and 5 eV, but rises to 49 μm² per μm³ by 5 eV. The sphere's plasmon needs ε₁ near −3.5 and a small ε₂.", "From 1.96 eV to 4.14 eV, ε₁ is negative for one polarisation and positive for another, and that is the widest of several such stretches. But to count as hyperbolic it has to be larger in size than ε₂ in both, and no such range is 0.05 eV wide. Within that stretch it comes nearest at 2.32 eV, where ε is 2.6 + 12i across c and −3.1 + 15i along c."]}, "run_times": {"this_property": ["Our DFT code, r²SCAN single point with independent-particle optics (5 atoms, 864 k-points, 31 empty bands): 4.8 min on 4 vCPUs (AMD EPYC)."]}}